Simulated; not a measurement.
{"formula": "Pd8Te", "space_group": "I4/mmm", "property": "orbital make-up of the electronic states", "method": {"name": "r²SCAN, with Löwdin's projections of the states", "program": "our DFT code", "known_error": "In our tests on 61 crystals, our DFT code and VASP agreed within 0.05 eV on a centre and 1 point on a share nine times in ten, but another choice of orbitals often changes a share by 10 to 60% of itself, and typically moves a centre by 0.1 eV, or by 0.3 for an early metal's d and 0.7 for a metal's p."}, "notes": ["Our DFT code projects the states on free atoms' orbitals, made orthogonal by Löwdin's method, and our own script averages over energy, so counts and shares are approximate.", "A shell's centre is the mean energy of the middle 80% of its filled states, over all its element's atoms, and its marks are the means around their 10% and 90% points. Its count includes its share of the bonds, so a formally empty shell has one too.", "Energies are from the Fermi level, and states are counted down to −12 eV, or −17 for Te 5s and Te 5p. A shell may have gaps between its marks, so its centre is a mean and needn't be a level. Weight in a distant band can pull a mark far out, and the centre too.", "Densities of states are of both spins, and are converged to about 5%, except beside narrow peaks and in dips. Those at the Fermi level are averaged over about 0.1 eV, so beside a steep edge they take in its tail.", "The rest of the states lies in shells that aren't named, such as most elements' outer s, or in no orbital, as between the atoms. Most metals' empty p shells aren't projected on, so their neighbours' counts and shares take in part of that weight.", "These states are calculated without spin–orbit coupling, which would split Te 5p."], "values": {"filled_shells": {"Pd 4d": {"electrons_per_atom": 9.3, "centre_eV": -2.51, "lower_mark_eV": -4.5, "upper_mark_eV": -0.6}, "Te 5s": {"electrons_per_atom": 1.7, "centre_eV": -12.46, "lower_mark_eV": -13.4, "upper_mark_eV": -3.0}, "Te 5p": {"electrons_per_atom": 3.7, "centre_eV": -5.58, "lower_mark_eV": -6.8, "upper_mark_eV": -1.9}}, "states_at_the_fermi_level_per_eV_per_atom": 0.99, "mean_states_per_eV_per_atom_in_ranges_from_the_fermi_level": {"−1.5 to 0 eV": 1.69, "−0.3 to 0 eV": 1.34, "0 to 0.3 eV": 0.64, "0 to 1.5 eV": 0.42}, "shares_at_the_fermi_level_percent": {"Pd 4d": 88, "Te 5p": 4, "Te 5s": 1, "the rest": 7}, "states_at_the_fermi_level_per_eV_per_atom_of_its_element": {"Pd 4d": 0.98, "Te 5s": 0.13, "Te 5p": 0.31}}, "structure": {"cell": {"a": 8.32, "c": 4.049}, "sites": [["Pd", "8h", 0.3314, 0.3314, 0], ["Pd", "8i", 0.3343, 0, 0], ["Te", "2a", 0, 0, 0]], "relaxed_in": "r²SCAN", "starting_structure": "a calculated one from the Alexandria database"}, "ground_state": {"method": "r²SCAN", "program": "our DFT code", "energy_above_hull_meV_per_atom": 12, "magnetic_order": "none"}, "notes_on_the_results": {"notes": ["Within 1.5 eV of the Fermi level the density of states, per eV and atom and averaged over about 0.1 eV, is highest (2.08) at −0.80 eV. Within 1.5 eV of the Fermi level it is lowest (0.26) at +0.95 eV."]}, "run_times": {"this_property": ["Our DFT code, r²SCAN single point with density of states (9 atoms, 10×10×10 k-mesh, 18×18×18 k-mesh for the density of states): 33 s on 16 vCPUs (AMD EPYC)."]}}